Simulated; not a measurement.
{"formula": "Sc2Ge2O7", "space_group": "C2/m", "property": "barrier to an ion's migration", "of": {"ion": "Sc", "charge": 3, "mechanism": "vacancy", "path": "the easiest"}, "method": {"name": "HSE06 in a supercell, on paths from nudged elastic bands in the learned potential PET-OMat", "program": "The DFT code, with UPET 0.3.1 and ASE 3.30 for the paths", "known_error": "In our tests on 21 barriers of charged defects in insulators, nearly all of them vacancies, HSE06 missed the measured one by 0.16 eV on average and was too low in 17, where r²SCAN missed by 0.13 eV; none of those had a charge of over 2, for which supercells err more."}, "notes": ["The barrier is the least energy, above the lowest form of one isolated vacancy, at which the hops that were found join into an endless path. The energy to make the vacancy, its binding to other defects, and zero-point motion are left out.", "The potential's own figures come from structures that the learned potential PET-OMat relaxed and DFT didn't. The potential was trained on PBE, and has no notion of charge.", "HSE06 samples the supercell's whole zone with one special k-point.", "Within one search, any second potential only recalculates the energies, with no atom moved, and its figures aren't given here.", "The search follows a limited number of forms and hops, and can miss a lower path.", "Fixed settings of the search for hops, unless a run says otherwise: BFGS relaxes the defect's forms to 0.015 eV/Å or for 150 steps, whichever comes first. Each hop is first relaxed halfway along, in up to 5 of the roomiest ways past the atoms in between. Only hops that may bear on a barrier, and a few more, get a band, by one of those ways. Another way gets one only if its middle lies below that band's top, so a lower way can be missed. A band starts with 5 to 9 images between its ends, and has springs of 1 eV/Å² and the improved tangent. FIRE moves it to 0.3 eV/Å or for 25 steps, and then, with its top image climbing and looser limits for the others, to 0.04 eV/Å or for 80 steps. A band that passes a resting place is split there. A top image that hasn't settled is then moved on its own, by BFGS. A hop is given up if its ends relax to other places, if over 0.12 eV/Å is left on its top image, or if an atom jumps over 2.2 Å between images. In a larger cell BFGS relaxes each form and saddle to 0.01 eV/Å or for 110 steps, with a saddle kept from moving along its band. Any band still running 120 minutes into the search is stopped, and so is any relaxation at 180 minutes.", "Fixed settings of DFT's correction of a hop: it takes up to 10 quasi-Newton steps, which start from the potential's force constants and move no atom over 0.2 Å. They end once the next is predicted to change the energy by under 0.02 eV, or 0.06 after the last that is allowed, and that change is added. A saddle whose first forces reach 0.15 eV/Å (rms) is also tested by a step off it, if any step is left. HSE06 takes its own such steps after the semilocal functional's, from that one's geometry and force constants wherever it has settled the cell.", "The remaining notes are on the crystal's structure and ground state.", "The gap in r²SCAN is typically 20 to 30% too narrow, by our tests."], "caution": "Some of these results are doubtful; see the notes after them.", "structure": {"cell": {"a": 6.569, "b": 8.696, "c": 4.921, "beta": 102.68}, "sites": [["Sc", "4g", 0, 0.3093, 0], ["Ge", "4i", 0.2369, 0, 0.4039], ["O", "2c", 0, 0, 0.5], ["O", "4i", 0.4128, 0, 0.7296], ["O", "8j", 0.2382, 0.1669, 0.2046]], "relaxed_in": "r²SCAN", "starting_structure": "a calculated one from the Open Quantum Materials Database"}, "values": {"barrier_eV": 1.77, "path_crosses_the_crystal": "along c", "hops_calculated_in_DFT": [{"between": "two Sc sites", "length_Å": 4.92, "direction": "along c", "saddle_above_the_lowest_form_eV": 1.77}, {"between": "two Sc sites", "length_Å": 3.44, "direction": "in the ab plane", "saddle_above_the_lowest_form_eV": 1.91}], "neighbours_of_the_moving_ion": {"at_the_limiting_saddle": "5 O at 2.05 to 2.14 Å, 2 more O at 2.67 Å and 4 Ge at 2.81 to 3.13 Å", "nearest_other_atom_there": "O at 3.59 Å", "nearest_O_there_had_they_not_moved": "2.01 to 2.60 Å", "nearest_O_when_it_is_on_its_lattice_site": "6 at 2.07 to 2.18 Å"}, "by_the_learned_potential_alone": {"barrier_without_size_correction_eV": 2.13, "energies_along_the_limiting_hop_without_size_correction_eV": [0.19, 0.52, 0.62, 1.09, 1.64, 2.13, 2.01, 1.7, 1.08, 0.37, 0.0], "limiting_hop_bows_by_Å": 0.4}}, "ground_state": {"method": "r²SCAN", "program": "dft", "energy_above_hull_meV_per_atom": 11, "magnetic_order": "none"}, "notes_on_the_results": {"notes": ["The supercell has 55 atoms and repeats every 8.7 Å, with the crystal's lattice held. The vacancy is made by removing Sc³⁺, against a uniform background charge, so no polaron goes with it. A real vacancy may take a lower charge than that. The lattice is r²SCAN's, and HSE06's own could give another barrier. PET-MAD was tried first, but didn't reach the saddle of a hop that might decide the barrier. The potential has no notion of charge, so its own energies may be those of another charge.", "In PET-OMat the perfect supercell is slightly unstable: relaxed from small random shifts, its atoms end up to 0.38 Å from their sites, and its energy falls by 1.1 meV per atom, or 0.06 eV in all. The hops are those of the distorted supercell, with one of each kind standing for the rest, though sites that should be alike differ by 0.19 eV.", "As the potential relaxes it in this supercell, without DFT, the vacancy is on a single site (1 atom of O has moved 1.0 Å).", "The potential, which knows no charge, moves other atoms by over 0.7 Å, so HSE06 also started the charged vacancy without that move. Those atoms ended in about the same places from both starts, which needn't be where the potential has them.", "The barrier isn't corrected for the strain between the defect and its periodic copies, which is often worth 0.1 eV. The potential's correction, from a cell of 275 atoms (16.2 Å), wasn't applied, since its energies shift there against each other by up to 0.80 eV, which is more than strain would explain, so the cell's size may matter more than usual. By a sum over point charges, the charge's interaction with its copies makes the barrier too high by about 4.1 eV divided by the static permittivity, which wasn't calculated.", "For comparison, r²SCAN by the DFT code puts the limiting saddle 1.74 eV above the same form of the vacancy, in the same supercell, where HSE06 has 1.77.", "On the vacancy as r²SCAN had relaxed it, HSE06 found forces of 0.11 eV/Å (rms), and took 2 steps, which moved atoms by up to 0.09 Å. On the saddle as r²SCAN had relaxed it, HSE06 found forces of 0.17 eV/Å (rms), and took 1 step, which moved atoms by up to 0.07 Å.", "Of 7 candidate hops, the potential has a finished band for 4. With no correction for the cell's size, it has the limiting hop's top at 2.13 eV. The lowest hops that this calculation left to the potential are one of 5.38 Å along b, with its top at 2.94 eV; one of 5.45 Å along ⟨110⟩, at 3.82 eV. Those with no finished band include one of 3.32 Å along b, whose roughly relaxed middle lies at 1.81 eV.", "The remaining notes are on the crystal's structure and ground state.", "The crystal lies 11 meV per atom above another structure of this formula, one from the Materials Project in space group Fd-3m."]}, "run_times": {"this_property": ["HSE06 single point, 21 runs: from 9 s (11 atoms, 24 k-points) to 29 s (54 atoms, 1 k-point, charged cell) on 16 vCPUs, summing to 7.9 min.", "r²SCAN single point, 35 runs: from 6 s (11 atoms, 24 k-points) to 17 s (54 atoms, 1 k-point, charged cell) on 4 vCPUs (AMD EPYC), summing to 7.9 min.", "The learned potential PET-MAD, relaxations and nudged elastic bands for a vacancy's hops, then single points of the smaller cell in PET-OMat (54 atoms, at least 2 paths, minima and saddles relaxed again with 274 atoms): 16 min on 16 vCPUs (AMD EPYC).", "The learned potential PET-OMat, relaxations and nudged elastic bands for a vacancy's hops, then single points of the smaller cell in PET-MAD (54 atoms, at least 4 paths, minima and saddles relaxed again with 274 atoms): 17 min on 16 vCPUs (AMD EPYC).", "The learned potential PET-OMat, finite-difference Hessian to precondition DFT's steps, 4 runs (54 atoms): 26 to 31 s each on 4 vCPUs, summing to 1.9 min.", "Together these used 12 vCPU-hours."]}}